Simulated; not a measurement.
{"film": "amorphous In–Ga–Zn oxide (In:Ga:Zn = 5:1:3)", "defect": "one added H", "method": "Plane-wave PAW DFT in VASP 6.6.1, with the potentials In_d, Ga_d_GW, Zn, O and H, at 450 eV, in a periodic amorphous cell of about 72 metal atoms, made self-consistent at the one k-point (¼, ¼, ¼). Each run begins with a rough one in PBEsol, which in a charged cell gives a BRMIX warning, as it starts from neutral atoms. Every run is a single point at a structure that r²SCAN relaxed in our DFT code, in a cell that a learned potential had quenched. A defect's structure is a minimum from a search about one site. It needn't be the lowest there, nor its charge the stable one. The cell has one defect for about 100 O, and a uniform background cancels any charge. Its O are matched to the perfect film's by the least movement, which also names any vacant site, and a distance from the defect is from the nearest of that site and its H. r²SCAN and LAK are meta-GGAs, and HSE06 is a screened hybrid. A shift is a core electron's binding energy, as XPS sees it, less its element's mean in the perfect cell. An initial-state shift has no hole, and is that of the depth of r²SCAN's 1s level, for the metals too. A shift with the hole comes from the cost in total energy of taking an electron from one atom's O 1s, In 3d, Ga 2p or Zn 2p shell and out of the cell, while the valence electrons relax, without spin, and the atoms and the other core electrons are held. That cost less the 1s level's depth is set against its mean over eight O, or two atoms of that metal, drawn at random from the perfect cell, and the difference is added to the initial-state shift. A defect's cell is aligned with the perfect one on the levels of the half of the atoms that lie furthest from the defect. The atoms described are any hydroxyl's O, the nearest metal to any H on metal and, where electrons are trapped, the nearby metal or pair of metals whose spheres gain most s electrons in r²SCAN. Beside an H, those must also match the metals that hold the electrons in our DFT code. If that leaves no O or no metal, the most changed one is added, which is that within 4 Å whose 1s level the defect moves most, up or down. In, Ga and Zn count as bonded to O within 2.65, 2.35 and 2.5 Å, and to H within 2.45, 2.2 and 2.25, and H to O within 1.3.", "film's_making": "The film is modelled by 6 cubic, periodic and stoichiometric cells of 168 atoms, with no surface and no hydrogen of their own. A learned potential cooled each from a melt, at 10 K/ps from 1,900 to 700 K, at no pressure. 2 more of this film's cells were dropped for beginning to crystallise. r²SCAN relaxed the cells to zero pressure, though a cube keeps a shear stress of about 1 GPa, and aged them: it put a vacancy (neutral, and +2) or a proton at each O, or a hydride beside each metal atom, relaxed, undid that and relaxed again, and kept any form that was over 0.04 eV lower with no O–O or metal–metal bond. A wider search can still find lower ones. A sputtered or ALD film isn't made so, and its structure may differ.", "known_errors": "An initial-state shift can have the wrong sign beside a defect: in our first 450 or so defects, r²SCAN's hole added 0.4 to 1.0 eV at a hydroxyl, and took 0.3 to 1.0 eV from a metal with trapped electrons, 0.2 ± 0.1 from a hydride's metal and 0.1 ± 0.2 from an O beside a vacancy. Beside a charged defect that was alone, with no free carriers, the shifts would be roughly 0.2 eV higher for each positive charge and lower for each negative one, which can be 100% of them, and that isn't added. The few drawn atoms leave the zero of the shifts with a hole unsure by about 0.04 eV, or 8% of a shift of 0.5 eV. In five defects' cells, a cutoff of 600 eV or four k-points moved r²SCAN's shifts by at most 0.01 eV, or 2% of their mean size. Between gases, such shifts were within about 5% of those of PySCF with all electrons, though each metal had only two or three gases. No larger cell was tried, and no second code has repeated a film.", "lab_check": "Against hydroxyls' measured O 1s shifts in eight crystalline hydroxides and oxyhydroxides, r²SCAN's were 14% (0.16 eV) off on average, mostly too small, which passes our bar of 25%. LAK's and HSE06's were 12% off. In amorphous InGaZnO₄, ZnGa₂O₄ and ZnAl₂O₄, seven separations of O 1s from a metal's line, less the same in that metal's own oxide, were 92% (0.23 eV) off in r²SCAN, which misses that bar, though the sources themselves scatter by 0.1 to 0.3 eV. The shifts of metal–metal bonds in GaSe and InSe had the right sign and were 33% too small, but are too few for a test. No shift at a vacancy or a hydride was checked.", "series": "XPS shifts: added H atoms in amorphous In–Ga–Zn oxide (In:Ga:Zn = 5:1:3)", "cell": {"name": "cell 5, site 83", "atoms_with_no_defect": "In40 Ga8 Zn24 O96", "side_Å": 12.97, "film's_density_g/cm³": 6.31}, "charge": "+1", "hydrogen_is": "a hydroxyl", "atoms_within_4_Å_of_the_defect_or_described_below,_by_their_numbers_in_this_cell,_xyz_in_Å": "H 168: 0.00 0.00 0.00; O 122: -0.35 0.49 -0.80; O 83: 0.50 -0.72 1.44; Ga 47: -0.90 -1.85 1.20; Zn 69: 0.78 -1.35 -1.80; O 99: 2.22 -0.36 -0.93; In 30: 1.52 1.56 -1.10; In 17: -2.23 1.13 0.15; Zn 48: 0.38 0.93 2.38; O 137: -0.58 -2.50 -0.52; O 161: -2.38 -0.77 1.23; O 151: -1.02 2.14 1.63; In 10: 2.60 -0.91 1.09; O 127: 2.25 1.24 1.77; Zn 53: -1.96 -0.53 -2.88; O 74: -3.20 0.25 -1.49; O 158: 1.66 3.29 0.06; O 132: -0.34 -1.41 -3.42; O 139: -1.95 3.10 -0.91; Zn 65: -0.21 3.69 0.87; Zn 63: 1.03 -3.70 -0.29; O 113: 0.84 2.81 -2.54", "about_this_form": ["A wider search in r²SCAN has since found a lower form at this site and charge."], "atoms": [{"line": "O 1s of atom 122", "is": "a hydroxyl's O", "neighbours_(and_how_many_O_each_metal_has)": "In at 2.18 Å (5 O), In at 2.20 Å (6 O), Zn at 2.38 Å (5 O); H at 0.998 Å", "from_the_defect_Å": 1.0, "in_the_perfect_film": "Zn at 2.11 Å (5 O), In at 2.11 Å (5 O), Zn at 2.12 Å (5 O), In at 2.21 Å (6 O)", "moved_from_there_Å": 0.53, "initial-state_shift_in_r²SCAN_eV": 0.48, "of_which_the_change_from_the_perfect_film_eV": 0.8, "shift_with_the_hole_eV": {"r²SCAN": 0.99, "LAK": 1.11, "HSE06": 1.0}}, {"line": "Zn 2p of atom 53", "is": "the most changed metal within 4 Å", "neighbours": "O at 1.93, 1.96, 2.02 and 2.07 Å; nearest metal Zn at 3.00 Å", "from_the_defect_Å": 3.52, "in_the_perfect_film": "O at 1.99, 2.01, 2.08, 2.11 and 2.20 Å; nearest metal Zn at 2.86 Å", "moved_from_there_Å": 0.24, "initial-state_shift_in_r²SCAN_eV": 0.2, "of_which_the_change_from_the_perfect_film_eV": 0.41, "shift_with_the_hole_eV": {"r²SCAN": 0.21, "LAK": 0.21, "HSE06": 0.22}}], "other_atoms_within_4_Å": {"columns": "the atom (and its neighbours), its distance from the defect in Å, its initial-state shift in r²SCAN, and the change in that from the perfect film, in eV", "rows": ["O 83 (InGaZn) 1.68 -0.31 0.36", "Ga 47 (4 O) 2.38 -0.21 0.21", "Zn 69 (5 O) 2.38 0.31 0.35", "O 99 (In2Zn2) 2.43 0.00 0.12", "In 30 (5 O) 2.44 0.00 -0.05", "In 17 (6 O) 2.50 -0.42 0.05", "Zn 48 (4 O) 2.59 0.12 0.18", "O 137 (GaZn3) 2.62 0.40 0.06", "O 161 (In2Ga) 2.79 0.06 0.03", "O 151 (In2Zn2) 2.87 0.19 -0.03", "In 10 (6 O) 2.97 -0.24 0.21", "O 127 (InGaZn2) 3.12 -0.04 0.15", "O 74 (In2Zn2) 3.54 -0.23 0.30", "O 158 (In2GaZn) 3.68 0.13 0.11", "O 132 (InZn3) 3.72 0.29 0.32", "O 139 (In3) 3.78 -0.08 0.08", "Zn 65 (4 O) 3.80 0.40 0.06", "Zn 63 (4 O) 3.86 0.42 0.04", "O 113 (In2Zn, was In3Zn) 3.88 -0.30 -0.20"]}, "initial-state_shifts_in_r²SCAN_of_the_cell's_95_O_other_than_a_hydroxyl's": {"mean_change_from_the_perfect_film_of_the_11_within_4_Å_eV": 0.12, "greatest_eV": {"here": 1.07, "at_the_same_sites_in_the_perfect_film": 0.98}, "number_over_+0.8_eV": {"here": 1, "at_the_same_sites_in_the_perfect_film": 2}}, "rough_addition_to_the_shifts_beside_the_defect_if_it_were_alone,_with_no_background_or_free_carriers,_as_a_point_charge_in_the_film's_calculated_static_permittivity_eV": 0.18, "mean_seconds_for_one_hole_on_16_vCPUs,_with_the_last_two_starting_from_r²SCAN's_orbitals": {"the start in PBEsol": 250, "r²SCAN": 406, "LAK": 497, "HSE06": 2336}, "run_times": ["r²SCAN ground state, with core levels and field gradients, in VASP, 2 runs (168 to 169 atoms): 848 to 865 s each on 16 vCPUs (AMD EPYC, Intel Xeon).", "single points with a core hole in r²SCAN, then LAK, then HSE06, in VASP, 2 runs (169 atoms): 2,820 to 4,158 s each on 16 vCPUs (AMD EPYC, Intel Xeon).", "LAK ground state, with core levels and field gradients, in VASP (169 atoms): 864 s on 16 vCPUs (Intel Xeon).", "HSE06 ground state, with core levels and field gradients, in VASP (169 atoms): 2,570 s on 16 vCPUs (AMD EPYC)."]}